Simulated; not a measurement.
{"formula": "GaAs", "space_group": "P6_3mc", "property": "point defect", "of": {"defect": "interstitial Ga"}, "method": {"name": "HSE06 supercell at one k-point, with the atoms held where r²SCAN left them after a search in PBEsol, and corrected for its size", "program": "VASP 6.6.1, with our DFT code for the band gap and the permittivities, and pydefect 0.10.1 for the correction", "known_error": "This sort of defect wasn't checked systematically, but donors' levels deeper than 0.1 eV were 0.3 eV from measured ones on average, and anion vacancies' 0.5 eV."}, "notes": ["Charges from +3 to +1 were calculated, in a supercell of 48 atoms whose images lie 10.4 Å apart. There, at one mean-value k-point, away from Γ, VASP relaxed eleven defect structures with PBEsol, and then, with r²SCAN, the best at each charge that the defect held. A relaxation stops, often at its first step in the second functional, once it is predicted to gain under 4 meV more in the first or 8 meV in the second, and that gain is counted. One that runs out of steps may have up to 50 meV left. The size correction (after Kumagai and Oba) uses a static permittivity of 12.7 to 13.4 by axis.", "VASP then ran HSE06 on one of the defect's structures and on the perfect cell, with the atoms held. Those are the states that were stable in r²SCAN or might become so, and the hybrid hasn't tested any other charge. The valence-band top is the perfect cell's highest level, moved by r²SCAN's step from its k-point to the true top, and the gap of 1.3 eV is HSE06's by our DFT code.", "Only the nearest neighbours are listed, so longer bonds may be left out.", "A shallow level's depth isn't the hybrid's own, since the model takes its mass and permittivity from the study in r²SCAN."], "caution": "Some of these results are doubtful; see the notes after them.", "values": {"host_band_gap_eV": 1.34, "stable_charges": [1, 0], "further_charges_may_be_stable": true, "transition_levels": [{"charges": "+1/0", "above_valence_band_eV": 1.34, "below_conduction_band_eV": 0.0, "kind": "shallow donor"}]}, "structure": {"cell": {"a": 3.994, "c": 6.587}, "sites": [["Ga", "2b", "1/3", "2/3", 0], ["As", "2b", "1/3", "2/3", 0.3739]], "relaxed_in": "r²SCAN", "starting_structure": "a calculated one from the Open Quantum Materials Database"}, "ground_state": {"method": "r²SCAN", "program": "our DFT code", "energy_above_hull_meV_per_atom": 11, "magnetic_order": "none"}, "notes_on_the_results": {"notes": ["As the Fermi level rises through the gap, the defect's charge goes from +1 to 0. (+1/0) is shallow: no supercell had that charge, and a hydrogen-like model with a calculated band mass of 0.091 free-electron masses binds it by under 0.01 eV. No negative state was found to be stable in the gap.", "Counting from the valence-band top, the study from r²SCAN's energies, in the same gap, has (+1/0) shallow, under 0.01 eV from the conduction-band bottom by a hydrogen-like model.", "At a charge of +1, it has 6 As at 2.67 to 3.07 Å and 6 Ga at 2.72 to 3.22 Å.", "No run was made at a charge of 0, so a deeper state there isn't ruled out. No run was made at a negative charge, since the search stops where PBEsol shows no level of the defect's own for more electrons, so such a state isn't ruled out.", "The remaining notes are on the crystal's structure and ground state.", "The crystal lies 11 meV per atom above another structure of this formula, a measured one (COD 9008845) in space group F-43m.", "At its size, the gap in r²SCAN is typically 20 to 40% too narrow, by our tests, and can be under half the real one."]}, "run_times": {"this_property": ["Our DFT code, r²SCAN single point (4 atoms, 144 k-points): 5 s on 4 vCPUs (AMD EPYC).", "Our DFT code, HSE06 single point with band energies (4 atoms, 196 k-points, bands at 1 k-point): 20 s on 16 vCPUs (AMD EPYC).", "Our DFT code, r²SCAN single point with band energies (4 atoms, 320 k-points, bands at 4 k-points): 7 s on 4 vCPUs (AMD EPYC).", "Our DFT code, r²SCAN DFPT Γ-point phonons, permittivity and Born charges with their ground state (4 atoms, 320 k-points, 1,152-point k-mesh for the density and further k-points of its own for the field's response): 88 s on 4 vCPUs (AMD EPYC).", "pydefect, finite-size charge corrections, 15 runs: 2 to 3 s each on 4 vCPUs, summing to 38 s.", "Its runs, timed or not, include those on the perfect crystal, and the semilocal search for the defect's structures."]}}